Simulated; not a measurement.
{"formula": "La5Zn2Bi", "space_group": "I4/mcm", "property": "plasma frequency and Fermi velocity", "method": {"name": "r²SCAN", "program": "The DFT code and BoltzTraP2 26.3.1", "known_error": "In our tests on 28 metals, its plasma frequencies missed the measured ones by 13% in the median and were mostly too high, most of all in the magnets Fe and FeSn, at 1.7 and 2.6 times the measured."}, "notes": ["BoltzTraP2 interpolated the bands from 726 irreducible k-points. The sums over the Fermi surface are at 300 K, without spin–orbit coupling. The plasma frequency is Drude's, unscreened. All electrons are taken to have one mean free path λ, which isn't calculated. Correlations that make electrons heavier are left out.", "These are the figures of the magnetic order that is given, and can change much with that order."], "caution": "The crystal's structure or ground state is in some doubt; see the notes after the results.", "values": {"plasma_frequency_eV": 1.91, "rms_fermi_velocity_1e5_m_per_s": 2.43, "resistivity_times_mean_free_path_1e-16_ohm_m2": 35.3, "lowest_plasma_frequency_eV": 1.68, "highest_plasma_frequency_eV": 2.3, "resistivity_times_mean_free_path_along_best_axis_1e-16_ohm_m2": 26.8, "resistivity_times_mean_free_path_along_worst_axis_1e-16_ohm_m2": 42.0, "spin_polarisation_of_current_percent": -5}, "structure": {"cell": {"a": 8.717, "c": 13.255}, "sites": [["La", "4c", 0, 0, 0], ["La", "16l", 0.153, 0.653, 0.1424], ["Zn", "8h", 0.3567, 0.8567, 0], ["Bi", "4a", 0, 0, 0.25]], "relaxed_in": "r²SCAN", "starting_structure": "a calculated one from the Alexandria database"}, "ground_state": {"method": "r²SCAN", "program": "dft", "energy_above_hull_meV_per_atom": 20, "magnetic_order": "ferromagnetic"}, "notes_on_the_results": {"notes": ["The plasma frequency is 1.68 eV in the ab plane and 2.30 along c, with a root mean square of 1.91.", "The resistivity times λ is 42.0 × 10⁻¹⁶ Ω m² in the ab plane and 26.8 along c, with a harmonic mean of 35.3.", "The mean plasma frequency is 1.32 eV for the majority spin and 1.38 eV for the minority spin, which add in squares. In these sums the two spins have 0.30 and 0.45 states per eV and atom, with root-mean-square velocities of 2.66 and 2.26 × 10⁵ m/s. With one relaxation time, the current's spin polarisation is 5%, in favour of the minority spin.", "The remaining notes are on the crystal's structure and ground state.", "DFT often gives a metal weak moments that the real one lacks, so this one's may not be real."]}, "run_times": {"this_property": ["r²SCAN single point with band energies, 10 runs (16 atoms, 200 k-points, spin-polarised): from 68 s (bands at 22 k-points) to 2.9 min (bands at 320 k-points) on 16 vCPUs (AMD EPYC), summing to 22 min.", "BoltzTraP2, band interpolation and Boltzmann transport, 5 runs (16 atoms, 21 bands): from 3 s (22 irreducible k-points) to 12 s (726 irreducible k-points) on 4 vCPUs (AMD EPYC), summing to 30 s.", "Together these used 5.8 vCPU-hours."]}}